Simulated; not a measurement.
{"formula": "C11H21N3", "space_group": "Cc", "property": "Bader charges", "method": {"name": "r²SCAN+rVV10, with Bader's analysis of the density", "program": "our DFT code", "known_error": "In our tests on over 100 crystals, our DFT code's and VASP's mean charges of an element differed by 0.01 e in the median, and by about 0.3 e at most, in perchlorates, where our DFT code's match a calculation with all the electrons."}, "notes": ["Sites are numbered by element in the order of the structure's list, and are given only where an element's atoms differ by 0.05 e or more.", "A Bader charge is not an oxidation state: in a salt it's usually smaller, and in an alloy it also counts how the atoms share the space.", "Our own script averages the atoms' charges, and gives any maximum of the density on a bond between two like atoms of a non-metal or metalloid to those atoms.", "The remaining notes are on the crystal's structure and ground state.", "In a crystal of molecules, the gap in r²SCAN+rVV10 was typically 35 to 45% narrower than by G₀W₀ in our tests."], "values": {"mean_charges_e": {"C": 0.27, "H": 0.04, "N": -1.27}, "charges_of_unlike_sites_e": {"C1": -0.02, "C2": 0.01, "C3": 0.0, "C4": -0.03, "C5": 1.57, "C6": 0.4, "C7": -0.03, "C8": -0.02, "C9": 0.4, "C10": 0.36, "C11": 0.36, "H1": 0.02, "H2": 0.02, "H3": 0.02, "H4": 0.04, "H5": -0.01, "H6": 0.02, "H7": 0.02, "H8": 0.01, "H9": 0.05, "H10": 0.02, "H11": 0.05, "H12": 0.02, "H13": 0.03, "H14": 0.01, "H15": 0.0, "H16": 0.07, "H17": 0.05, "H18": 0.34, "H19": 0.0, "H20": 0.0, "H21": 0.02}, "mean_basin_volumes_Å3": {"C": 8.7, "H": 6.5, "N": 13.3}}, "structure": {"cell": {"a": 7.376, "b": 16.506, "c": 8.994, "beta": 92.91}, "sites": [["C", "4a", 0, -0.0004, 0], ["C", "4a", 0.0605, 0.4867, 0.6511], ["C", "4a", 0.1097, 0.3438, 0.8987], ["C", "4a", 0.1075, 0.2249, 0.5244], ["C", "4a", 0.1541, 0.1368, 0.2126], ["C", "4a", 0.1891, 0.0367, 1.004], ["C", "4a", 0.2073, 0.0982, 0.8791], ["C", "4a", 0.2058, 0.3167, 0.3169], ["C", "4a", 0.248, 0.2409, 0.4091], ["C", "4a", 0.4272, 0.073, 0.2021], ["C", "4a", 0.4471, 0.1316, 0.3066], ["H", "4a", 0.0204, 0.4512, 0.1765], ["H", "4a", 0.0765, 0.4838, 0.5308], ["H", "4a", 0.0906, 0.3494, 1.018], ["H", "4a", 0.0952, 0.2786, 0.5942], ["H", "4a", 0.0753, 0.3125, 0.2547], ["H", "4a", 0.1064, 0.146, 0.8891], ["H", "4a", 0.1465, 0.2806, 0.8786], ["H", "4a", 0.1494, 0.1739, 0.5952], ["H", "4a", 0.1932, 0.4751, 0.7057], ["H", "4a", 0.1853, 0.0685, 0.7715], ["H", "4a", 0.225, 0.3812, 0.8711], ["H", "4a", 0.202, 0.3689, 0.3913], ["H", "4a", 0.2863, 0.0122, 0.4888], ["H", "4a", 0.3105, 0.3274, 0.2374], ["H", "4a", 0.3425, 0.1254, 0.885], ["H", "4a", 0.3767, 0.2523, 0.4708], ["H", "4a", 0.3981, 0.4532, 0.5067], ["H", "4a", 0.4476, 0.2969, 0.7407], ["H", "4a", 0.4736, 0.2889, 0.9735], ["H", "4a", 0.4841, 0.4576, 0.0923], ["H", "4a", 0.4786, 0.4659, 0.8959], ["N", "4a", 0.2454, 0.0738, 0.1474], ["N", "4a", 0.2784, 0.1701, 0.3159], ["N", "4a", 0.4864, 0.3438, 0.677]], "relaxed_in": "r²SCAN+rVV10", "starting_structure": "a measured one from the Crystallography Open Database"}, "ground_state": {"method": "r²SCAN+rVV10", "program": "our DFT code", "energy_above_hull_meV_per_atom": 101, "magnetic_order": "none"}, "notes_on_the_results": {"notes": ["The remaining notes are on the crystal's structure and ground state.", "Its volume ends 7% smaller than in the measured structure from which it began. The calculation leaves out thermal and zero-point expansion."]}, "run_times": {"this_property": ["Our DFT code, r²SCAN+rVV10 single point with Bader charges (70 atoms, 80 k-points): 55 s on 16 vCPUs (Intel Xeon)."]}}